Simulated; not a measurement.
{"material": "anatase TiO₂ with 2 Al for Ti and 1 O vacancy in 8 formula units, in the lowest arrangement found, as a (001) film at 0% biaxial strain", "wanted": "its permittivity, soft modes and gap, as a capacitor's dielectric", "series": ["anatase TiO₂ with 2 Al for Ti and 1 O vacancy in 8 formula units, in the lowest arrangement found, as a (001) film under biaxial strain: the strain changes", "anatase TiO₂ with 2 Al for Ti and 1 O vacancy in 8 formula units, in the lowest arrangement found, as a (hkl) film at 0% biaxial strain: the film's plane changes"], "method": "Plane-wave PAW DFT in VASP 6.6.1 (a patched build, r10), at 0 K and without spin, in a neutral periodic cell, Ti₆Al₂O₁₅. It has a cutoff of 600 eV, mostly the GW potentials, a correction for Pulay stress, and 8 k-points, moved a quarter of a step off Γ. The learned potential PET-MAD relaxed all 13 distinct arrangements of the added and missing atoms, and the film keeps the stress-free cell's. It then searched for distortions from 33 shaken starts, and PBEsol relaxed its lowest 3 minima and went on from the lowest. The arrangements had two searches, of which the second and longer favoured symmetric ones, and replaced the first only if PBEsol put it 3 meV per formula unit lower. Each functional relaxed the atoms and the lattice itself, and went on downhill wherever a vibration at Γ was unstable, alone or with a strain, whose stiffness was taken from the learned potential. So only distortions with this cell's period were tried. The film is a bulk cell with no surfaces, which can stretch and shear out of its plane. Its strain is counted from the stress-free cell's lattice in the same functional, with the shear that its dopants' order gives it, and is positive in tension. Force constants are by central differences: along all 66 directions in PBEsol, and along the soft and polar ones (10 in r²SCAN+rVV10 and 11 in the LDA) in the others, with PBEsol's between the rest. Optical permittivities and Born charges are by perturbation theory, which VASP doesn't have for meta-GGAs. So each permittivity that is labelled r²SCAN+rVV10 has that functional's structure and forces, but PBEsol's optical part and Born charges on that structure. For fields of 1 MV/cm, the atoms are relaxed at fixed strain under the field's forces on their zero-field Born charges, with the symmetry that the field leaves. Gaps are on a finer mesh through Γ. A hybrid's is for the r²SCAN+rVV10 structure, as PBEsol's gap there plus the hybrid's change from it on a coarse mesh. The dielectric-dependent hybrid is PBE0 with its share of exact exchange set to 1 over PBEsol's mean optical permittivity there.", "definitions": "Permittivities are relative and at fixed strain, for one domain with classical ions at 0 K, and have no part from moving walls, hopping defects or carriers. a, b and c are the conventional axes of the ideal anatase structure, as this cell deforms them. Where it shears them, values along a, b and c are along the three perpendicular directions that lie nearest to them. A mean is a third of the trace. A numerical range is for every force constant being 0.1 eV/Å² stiffer or softer, and a permittivity is given as over a value where a direction that carries a dipole is too flat to resolve. The permittivity between two fields is the change in electric displacement over the change in field, each applied to the relaxed cell. An axis's soft mode is the lowest transverse vibration that gives at least a tenth of the ions' permittivity along it, or else the one that gives most. Where several give about a tenth, a slight change in the forces can change which that is. Even with no strain, a film's plane can split equal vibrations, and so their share. A negative frequency is an imaginary one. A polar distortion is one that allows a polarisation which the ions on their ideal sites wouldn't, and may be only a dopant's off-centring. Shifts are from the nearest ideal sites, less the anions' mean shift. Their polarisation has no part from the electrons, and includes that of the atoms that move around a dopant or vacancy, which isn't ferroelectricity. Space groups hold within 0.012 Å, and coordinations are Hoppe's effective ones. A cell's framework is the bonds of the cations on Ti's sites, up to 1.3 times each one's mean length. The cell counts as its phase while it keeps most of the ideal framework's bonds, gains few others, and keeps roughly its shape, so it may be tilted, distorted, or rebuilt around a dopant.", "known_errors": ["Against measurements, where the first method is judged by marks that were set beforehand. In these checks alone, a cell with any polar distortion counts as having a 1/ε of 0, since none of the measured crystals is ferroelectric.", "1/ε of rutile, anatase, SnO₂ and GeO₂ at room temperature, in r²SCAN+rVV10, PBEsol and the LDA: 7 values are off by a mean 27%, 31% and 21%, or with signs −23%, −31% and −19% (mark 20%). That misses.", "1/ε of rutile, titanates and BaZrO₃ under 50 K, in r²SCAN+rVV10, PBEsol and the LDA: 6 values are off by a mean 32%, 49% and 31%, or with signs −27%, −49% and −2.7% (mark 20%). That misses.", "1/ε between undoped oxides or their axes, in r²SCAN+rVV10, PBEsol and the LDA: 20 changes are off by 23%, 24% and 26% of their mean size (mark 50%); the sign is right in 20, 20 and 20 of 20 (mark 80%). That passes. Scored again afterwards, with each polar cell's own permittivity: 20 changes are off by 24%, 26% and 26% of their mean size; the sign is right in 20, 19 and 20 of 20.", "1/ε with doping or alloying, in rutile, perovskites and MgO, where Al in rutile has only a sign, in r²SCAN+rVV10, PBEsol and the LDA: 7 changes are off by 132%, 122% and 136% of their mean size (mark 50%); the sign is right in 8, 5 and 7 of 10 (mark 80%). That misses. Scored again afterwards, with each polar cell's own permittivity: 7 changes are off by 62%, 72% and 63% of their mean size; the sign is right in 8, 6 and 7 of 10.", "Anatase's soft mode under strain, with no measurement on strained rutile, in r²SCAN+rVV10, PBEsol and the LDA: 3 changes are off by 113%, 121% and 62% of their mean size (mark 50%); the sign is right in 3, 3 and 3 of 3 (mark 100%). That misses.", "SrTiO₃'s permittivity between ±1 MV/cm at room temperature, from a fit that is probably extrapolated, and which of two directions in rutile a field lowers more, in r²SCAN+rVV10, PBEsol and the LDA: 1 value is off by 39%, 54% and 17%, or with signs 39%, 54% and 17% (mark 30%); the sign is right in 1, 1 and 1 of 1 (mark 100%). That misses.", "Undoped oxides' soft modes at room temperature, in r²SCAN+rVV10, PBEsol and the LDA: 11 values are off by a mean 17%, 27% and 15%, or with signs −14%, −27% and −9% (mark 15%). That misses.", "Lattice constants from rutile to RuO₂, IrO₂ and SnO₂, in r²SCAN+rVV10, PBEsol and the LDA: 6 changes are off by 10%, 17% and 16% of their mean size (mark 20%); the sign is right in 6, 6 and 6 of 6 (mark 100%). That passes.", "Undoped oxides' lattice constants at room temperature, in r²SCAN+rVV10, PBEsol and the LDA: 12 values are off by a mean 0.2%, 0.3% and 1.2%, or with signs −0.2%, −0.3% and −1.2% (mark 0.5%). That passes.", "Undoped oxides' optical permittivity, which for the first method is PBEsol's on its structure, in r²SCAN+rVV10, PBEsol and the LDA: 7 values are off by a mean 15%, 16% and 15%, or with signs 15%, 16% and 15% (mark 10%). That misses.", "Undoped oxides' gaps, mostly optical ones, in HSE06, the dielectric-dependent hybrid, r²SCAN+rVV10, PBEsol and the LDA: 18 values are off by a mean 8%, 6%, 29%, 42% and 40%, or with signs −2.6%, 3.0%, −29%, −42% and −40% (mark 10%); 11 changes are off by 38%, 20%, 38%, 48% and 43% of their mean size (mark 50%); the sign is right in 10, 11, 10, 9 and 10 of 11 (mark 80%). That passes.", "A ferroelectric cell's permittivity is that of one frozen domain. So a dopant or strain that makes it more polar can lower it here, and yet raise it at room temperature, by bringing the Curie point nearer. No such permittivity has a check against measurements.", "A finer k-mesh moved a soft mode's force constant by up to 0.1 eV/Å² in rutile, anatase and SrTiO₃, which is about 3% of a permittivity of 100, and 30% of one of 1,000. Equivalent axes can differ by as much. Four cases were repeated whole on finer meshes, which moved their gaps by under 1%.", "In the first 63 repeats in Quantum ESPRESSO, with other potentials, PBEsol's 1/ε differed by a median 3%. Soft crystals differed more: KTaO₃'s permittivity was about 330 here and 2,500 there, and BaO's 109 and 75.", "A doped cell is one arrangement, and not an average over them. So the arrangement, and the cell's shape, can decide the sign of a change, and of a trend with the share.", "The learned potential slightly favours polar forms. Of the first 135 cells that were searched again from another seed, two ended lower, by 1 and 4 meV per formula unit. "], "doubts": ["Some of these results are doubtful; see the notes after them."], "static_permittivity_along_a_b_c": {"r²SCAN+rVV10": [15.8, 21.2], "LDA": [16.8, 20.7]}, "optical_permittivity_along_a_b_c": {"LDA": [5.54, 5.61, 5.64]}, "normal to the film": {"static_permittivity's_numerical_range": {"r²SCAN+rVV10": [17.9], "LDA": [18.8]}, "polarisation_gained_in_each_field_uC_per_cm2": {"r²SCAN+rVV10": [1.52, 1.52], "LDA": [1.55, 1.55]}, "energy_stored_in_each_field_J_per_cm3": {"r²SCAN+rVV10": [0.76, 0.76], "LDA": [0.77, 0.77]}}, "soft_mode_along_a_b_c_per_cm": {"r²SCAN+rVV10": [368, 87, 87], "LDA": [17, 127, 91]}, "its_share_of_the_ions'_permittivity": {"r²SCAN+rVV10": [0.15, 0.15, 0.13], "LDA": [0.11, 0.12, 0.12]}, "gap_eV": {"r²SCAN+rVV10": 3.17, "LDA": 2.75, "HSE06": 4.42, "dielectric-dependent hybrid": 4.48}, "dielectric-dependent_hybrid's_share_of_exact_exchange": 0.18, "space_group": {"r²SCAN+rVV10": "P-1", "PBEsol": "P-1", "LDA": "P-1"}, "a_b_c_A": {"r²SCAN+rVV10": [3.404, 3.623, 10.292], "LDA": [3.392, 3.578, 10.212]}, "angles_deg": {"r²SCAN+rVV10": [77.5, 93.8, 91.0], "LDA": [77.0, 93.8, 91.0]}, "volume_per_formula_unit_A3": {"r²SCAN+rVV10": 30.9, "LDA": 30.12}, "mean_polar_shift_of_Ti_along_a_b_c_A": {"r²SCAN+rVV10": [0.0, 0.0, 0.0], "LDA": [0.0, 0.0, 0.0]}, "as_a_film": {"normal_along_a_b_c": [0.03, -0.11, 0.99], "mean_stress_in_the_plane_GPa": {"r²SCAN+rVV10": 0.0, "LDA": 0.0}, "energy_over_the_stress-free_cell_meV_per_formula_unit": {"r²SCAN+rVV10": 0.0, "LDA": 0.0}}, "what_explains_them_in_r²SCAN+rVV10": {"by_element": {"Al": {"mean_bond_A": 1.819, "shortest_bond_A": 1.778, "coordination": 4.8, "largest_shift_A": 0.3}, "Ti": {"mean_bond_A": 1.931, "shortest_bond_A": 1.778, "coordination": 5.4, "largest_shift_A": 0.5}, "O": {"largest_shift_A": 1.28}}, "framework's_bonds": {"ideal": 45, "lost": 1, "new": 2}, "cations_on_the_sites_beside_each_anion_vacancy": ["Al Ti Ti"], "valence_edge": {"over_the_mean_potential_at_the_oxygen_cores_eV": 122.2, "elements'_shares": {"O": 0.95}}, "conduction_edge": {"over_the_mean_potential_at_the_oxygen_cores_eV": 125.36, "elements'_shares": {"Ti": 0.97}}}, "changes": {"from": "anatase TiO₂ with 2 Al for Ti and 1 O vacancy in 8 formula units, in the lowest arrangement found, stress-free", "1000 over the mean static permittivity": {"r²SCAN+rVV10": 0.0, "LDA": 0.0, "methods_agree_on_the_sign": "too close to tell"}, "the gap, in eV": {"r²SCAN+rVV10": 0.0, "LDA": 0.0, "HSE06": 0.0, "dielectric-dependent hybrid": 0.0, "methods_agree_on_the_sign": "too close to tell"}}, "wholly_in_r²SCAN+rVV10": {"method": "The same structure and force constants, with r²SCAN+rVV10's own optical permittivity and Born charges, from finite fields on a k-mesh of their own. In tests in PBEsol, such meshes made the optical permittivity 2 to 3% too low.", "static_permittivity_along_a_b_c": [15.1, 20.7, 17.7], "optical_permittivity_along_a_b_c": [5.05, 5.07, 5.12]}, "notes_on_the_results": {"doubts": ["The anatase cell may be better seen as another phase, since in r²SCAN+rVV10 4 of its Ti's octahedra have twisted into trigonal prisms.", "The anatase cell is partly rebuilt, since its framework has 2 bonds that the ideal phase lacks.", "In the LDA a vibration is so flat that the space group, and the directions of any tilts or polarisation, aren't settled."]}, "run_times": ["a search with the learned potential PET-MAD, 2 runs (23 atoms): 90 to 185 s each on 16 vCPUs (AMD EPYC).", "a search with the learned potential PET-MAD (23 atoms): 278 s on 32 vCPUs (AMD EPYC).", "PBEsol relaxation in VASP, 9 runs (23 atoms): 93 to 227 s each on 16 vCPUs (AMD EPYC, Intel Xeon).", "PBEsol forces on displaced atoms in VASP, 6 runs (23 atoms): 704 to 1,086 s each on 16 vCPUs (AMD EPYC).", "r²SCAN+rVV10 relaxation in VASP, 2 runs (23 atoms): 684 to 713 s each on 16 vCPUs (AMD EPYC).", "PBEsol permittivity and Born charges by perturbation theory in VASP, 3 runs (23 atoms): 406 to 685 s each on 16 vCPUs (AMD EPYC).", "r²SCAN+rVV10 forces on displaced atoms in VASP, 4 runs (23 atoms): 760 to 1,097 s each on 16 vCPUs (AMD EPYC, Intel Xeon).", "r²SCAN+rVV10 relaxation under constant forces in VASP (23 atoms): 673 s on 16 vCPUs (AMD EPYC).", "r²SCAN+rVV10 levels on a fine mesh in VASP (23 atoms): 447 s on 16 vCPUs (AMD EPYC).", "PBEsol relaxation under constant forces in VASP (23 atoms): 150 s on 16 vCPUs (AMD EPYC).", "PBEsol levels on a fine mesh in VASP, 3 runs (23 atoms): 126 to 283 s each on 16 vCPUs (AMD EPYC).", "LDA relaxation in VASP, 2 runs (23 atoms): 213 to 215 s each on 16 vCPUs (AMD EPYC).", "LDA forces on displaced atoms in VASP, 4 runs (23 atoms): 69 to 466 s each on 16 vCPUs (AMD EPYC, Intel Xeon).", "LDA permittivity and Born charges by perturbation theory in VASP (23 atoms): 355 s on 16 vCPUs (Intel Xeon).", "LDA relaxation under constant forces in VASP (23 atoms): 330 s on 16 vCPUs (AMD EPYC).", "LDA levels on a fine mesh in VASP (23 atoms): 131 s on 16 vCPUs (Intel Xeon).", "HSE06 single point in VASP, 2 runs (23 atoms): 661 to 765 s each on 32 vCPUs (AMD EPYC, Intel Xeon).", "dielectric-dependent hybrid single point in VASP (23 atoms): 432 s on 32 vCPUs (Intel Xeon).", "r²SCAN+rVV10 permittivity and Born charges in finite fields in VASP (23 atoms): 2,068 s on 32 vCPUs (AMD EPYC)."]}